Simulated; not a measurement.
{"formula": "LiSi2N3", "space_group": "Cmc2_1", "property": "point defect", "of": {"defect": "Al on Si's site"}, "method": {"name": "r²SCAN supercell at one k-point, searched from several starting structures in PBEsol, corrected for its size, and set against HSE06's band edges", "program": "VASP 6.6.1, with our DFT code for the band edges and the permittivity, and pydefect 0.10.1 for the correction", "known_error": "Twenty-four acceptors' levels were 0.26 eV from measured ones on average, and mostly too deep, and localised holes were up to 0.8 eV too deep; formation energies were 0.5 eV off for Schottky and Frenkel pairs, nearly all in halides, and a like calculation of neutral oxygen vacancies was 0.8 eV off."}, "notes": ["Charges from +1 to −1 were calculated, in a supercell of 96 atoms whose images lie 10.6 Å apart. There, at one mean-value k-point, away from Γ, VASP relaxed eight defect structures with PBEsol, and then, with r²SCAN, the best at each charge that the defect held. A relaxation stops, often at its first step in the second functional, once it is predicted to gain under 4 meV more in the first or 8 meV in the second, and that gain is counted. One that runs out of steps may have up to 50 meV left. The size correction (after Kumagai and Oba) uses a static permittivity of 7.7 to 9.5 by axis.", "The remaining notes are on the crystal's structure and ground state.", "The gap in r²SCAN is typically 20 to 30% too narrow, by our tests."], "caution": "Some of these results are doubtful; see the notes after them.", "structure": {"cell": {"a": 9.206, "b": 5.286, "c": 4.778}, "sites": [["Li", "4a", 0, 0.159, 0], ["Si", "8b", 0.1658, 0.3366, 0.4875], ["N", "4a", 0, 0.2255, 0.5666], ["N", "8b", 0.1981, 0.3606, 0.126]], "relaxed_in": "r²SCAN", "starting_structure": "a calculated one from the Materials Project"}, "values": {"host_band_gap_eV": 6.51, "stable_charges": [0, -1], "further_charges_may_be_stable": true, "transition_levels": [{"charges": "0/-1", "above_valence_band_eV": 1.29, "below_conduction_band_eV": 5.21, "kind": "hole localised at the defect"}], "formation_energy_with_fermi_level_at_valence_band_top_eV": {"0": 1.73, "-1": 3.03}, "formation_energy_with_fermi_level_in_mid_gap_eV": -0.23, "growth_for_these_energies": {"favours_the_defect": "most", "chemical_potentials_from_elements_at_0_K_eV": {"Al": -2.23, "Si": -2.05}, "in_equilibrium_with": ["N₂ gas at 1000 K and 1 bar", "solid Li₂SiN₂ from our own calculations", "solid AlN from the Materials Project"]}, "unpaired_electrons": {"0": 1, "-1": 0}, "capture_of_a_carrier": {"charge_before": 0, "captures": "electron", "zero_phonon_line_eV": 5.21, "relaxation_energy_eV": 1.0, "mean_phonon_energy_meV": 79, "huang_rhys_factor": 12.7, "classical_barrier_to_nonradiative_capture_eV": 4.45, "emission_peak_if_radiative_eV": 4.21, "emission_width_at_300_K_eV": 0.69}}, "ground_state": {"method": "r²SCAN", "program": "our DFT code", "energy_above_hull_meV_per_atom": 0, "magnetic_order": "none"}, "notes_on_the_results": {"notes": ["Aligned by the mean electrostatic potential, HSE06's valence-band top lies 0.67 eV below r²SCAN's, and its conduction-band bottom 0.09 eV above r²SCAN's, whose gap is 5.75 eV with the supercell's settings. Unless it is said below, a deep level stays put while those edges move, so its depth changes by that edge's shift.", "At the level (0/−1) the hole is localised on a single N (one with 1 Al, 2 Li and 1 Si neighbours). Its energy is taken from the orbital that it empties, in the distorted cell with that orbital filled, since r²SCAN would spread it out, and moves with the valence-band top from r²SCAN to HSE06. It isn't known whether the defect can turn positive, since no starting structure put a second hole into the first one's distortion.", "At a charge of −1, it has 4 N at 1.78 to 1.86 Å, where Si had 4 N at 1.68 to 1.76 Å. At a charge of 0 the defect has the localised hole. 71% of its orbital is on one N, with 7% on another N nearby. The first N's bond to Si, of 1.64 Å, lengthens by 0.06 Å, its bond to Al, of 1.78 Å, lengthens by 0.06 Å, and its 2 bonds to Li, of 1.97 to 2.02 Å, lengthen by between 0.04 and 0.51 Å. The N moves 0.24 Å relative to those neighbours.", "At a charge of 0 the defect can capture an electron from the conduction-band bottom, which frees 5.21 eV. The atoms then move, by 1.4 amu^½ Å in mass-weighted distance, and give 1.00 eV to phonons, so the emission peaks at 4.21 eV. Of that relaxation, 0.26 eV is the correction for the cell's size, mostly for the ions' polarisation beyond it. The motion and its forces are only those within the cell. By the forces that set off that motion, the phonons' mean energy is 79 meV, and so the Huang–Rhys factor is 13. That makes the band 0.66 eV wide at half its height in the cold, and 0.69 eV at 300 K. The two states' parabolas cross 4.5 eV up, which is the classical barrier to capture without light. Any error in HSE06's gap passes into these energies. Stiff modes rule the phonons' mean energy, so the Huang–Rhys factor is a lower bound. The electron is taken from its band's edge, though by this method it first traps itself in this crystal, by 0.60 eV, which would lower the zero-phonon line by as much. In our tests in GaN, this method's emission peaks were 0.15 to 0.9 eV too low.", "By this method a hole also traps itself in the perfect crystal, by 0.36 eV, so no more than the rest of its depth binds it to the defect.", "N₂ is taken as no richer than at 1000 K and 1 bar, and all else is at 0 K. With the Fermi level less than 3.48 eV below the conduction-band bottom its energy is below zero, so it would form until it had pushed the Fermi level back.", "Only the nearest neighbours are listed, so longer bonds may be left out. HSE06 often makes so wide a gap too narrow, by a few tenths of an eV or, in the widest, by over 2 eV, so levels may lie further from one edge or both than is given, and one just inside the true gap may be missed. The edges' error also passes into the formation energies of charged states, and of those with a shallow or localised carrier."]}, "run_times": {"this_property": ["Our DFT code, r²SCAN single point (12 atoms, 96 k-points): 4 s on 4 vCPUs (Intel Xeon 6975P-C).", "Our DFT code, HSE06 single point with band energies (12 atoms, 48 k-points, bands at 6 k-points): 32 s on 16 vCPUs (AMD EPYC).", "Our DFT code, r²SCAN single point with band energies (12 atoms, 216 k-points, bands at 4 k-points): 13 s on 4 vCPUs (Intel Xeon).", "Our DFT code, r²SCAN DFPT Γ-point phonons, permittivity and Born charges with their ground state (12 atoms, 96 k-points, further k-points of its own for the field's response): 46 s on 4 vCPUs (Intel Xeon 6975P-C).", "pydefect, finite-size charge corrections, 11 runs: 2 to 3 s each on 4 vCPUs, summing to 24 s.", "Its runs, timed or not, include those on the perfect crystal, and any on an element, but not those behind its hull of competing phases."]}}